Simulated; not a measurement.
{"formula": "Cu2CdGeTe2Se2", "space_group": "C2", "property": "point defect", "of": {"defect": "Cd vacancy"}, "method": {"name": "r²SCAN+rVV10 supercell at one k-point, searched from several starting structures in PBEsol, corrected for its size, and set against HSE06's band edges", "program": "VASP 6.6.1, with our DFT code for the band edges and the permittivity, and pydefect 0.10.1 for the correction"}, "notes": ["At a charge of 0 or above, the vacancy's holes can bond the anions around it in many ways. So further starting structures brought those anions together, or moved one towards the empty site. The most promising new structures, if any, were also relaxed in r²SCAN+rVV10, and count where it finds them clearly lower. A still lower one isn't ruled out.", "The remaining notes are on the crystal's structure and ground state.", "The ground state's two gaps alone don't show whether spin–orbit coupling has inverted the bands.", "r²SCAN+rVV10 puts Cu's and Ag's filled d levels too high, so such a compound's gap is typically 0.6 to 1.1 eV too narrow, and can close."], "caution": "Some of these results are doubtful; see the notes after them.", "structure": {"cell": {"a": 12.835, "b": 5.953, "c": 5.943, "beta": 116.65}, "sites": [["Cu", "4c", 0.2498, 0, 0.2764], ["Cd", "2a", 0, 0.4912, 0], ["Ge", "2b", 0, 0.0285, 0.5], ["Te", "4c", 0.1401, 0.7749, 0.8708], ["Se", "4c", 0.1336, 0.2421, 0.3976]], "relaxed_in": "r²SCAN+rVV10", "starting_structure": "a calculated one from the Open Quantum Materials Database"}, "values": {"host_band_gap_eV": 0.79, "stable_charges": [0, -1, -2], "transition_levels": [{"charges": "0/-1", "above_valence_band_eV": 0.04, "below_conduction_band_eV": 0.75, "kind": "shallow acceptor"}, {"charges": "-1/-2", "above_valence_band_eV": 0.15, "below_conduction_band_eV": 0.64, "kind": "shallow acceptor"}], "formation_energy_with_fermi_level_at_valence_band_top_eV": {"0": 1.38, "-1": 1.42, "-2": 1.57}, "formation_energy_with_fermi_level_in_mid_gap_eV": 0.79, "growth_for_these_energies": {"favours_the_defect": "most", "chemical_potentials_from_elements_at_0_K_eV": {"Cd": -1.0}, "in_equilibrium_with": ["the phases into which the crystal would decompose, in its place", "solid CdSe from the Materials Project", "solid GeTe from Alexandria", "solid Cu₅Ge₂Se₇ (structure by analogy)", "solid Cu₃GeTe₄ (structure by analogy)", "solid Cd₂GeSe₄ (structure by analogy)"]}, "opposite_growth": {"chemical_potentials_from_elements_at_0_K_eV": {"Cd": -0.95}, "in_equilibrium_with": ["the phases into which the crystal would decompose, in its place", "elemental Ge", "solid CdSe from the Materials Project", "solid GeTe from Alexandria", "solid Cu₅Ge₂Se₇ (structure by analogy)", "solid Cu₃GeTe₄ (structure by analogy)"], "adds_to_formation_energy_eV": 0.06}}, "ground_state": {"method": "r²SCAN+rVV10", "program": "our DFT code", "energy_above_hull_meV_per_atom": 21, "magnetic_order": "none"}, "notes_on_the_results": {"notes": ["Charges from +2 to −2 were calculated, in a supercell of 48 atoms whose images lie 11.0 Å apart. There, at one mean-value k-point, away from Γ, VASP relaxed 13 defect structures with PBEsol, and then, with r²SCAN+rVV10, the best at each charge that the defect held. A relaxation stops, often at its first step in the second functional, once it is predicted to gain under 4 meV more in the first or 8 meV in the second, and that gain is counted. One that runs out of steps may have up to 50 meV left. The size correction (after Kumagai and Oba) uses a static permittivity of 12.5 to 13.6 by axis, from our DFT code's perturbation theory with r²SCAN. That functional gives this crystal a direct gap of only 0.20 eV, so the permittivity is a rough one, from a coarse k-mesh that avoids the points of high symmetry.", "Aligned by the mean electrostatic potential, HSE06's valence-band top lies 0.45 eV below r²SCAN+rVV10's, and its conduction-band bottom 0.15 eV above r²SCAN+rVV10's, whose gap is 0.19 eV with the supercell's settings. These values leave out spin–orbit coupling, which narrows the ground state's gap by 0.07 eV. Unless it is said below, a deep level stays put while those edges move, so its depth changes by that edge's shift.", "The level (0/−1) is shallow: no deeper state of its hole was found by a search that began in PBEsol, and a hydrogen-like model with a calculated band mass of 0.49 free-electron masses binds it by roughly 0.038 eV. The level (−1/−2) is shallow: no deeper state of its hole was found by a search that began in PBEsol, and a hydrogen-like model with a calculated band mass of 0.49 free-electron masses binds it by roughly 0.15 eV.", "At a charge of −2, its 2 nearest Se (at first 2.66 Å away) move about 0.2 Å inwards, and its 2 nearest Te (at first 2.81 Å away) move about 0.3 Å inwards.", "These energies put the crystal 21 meV per atom above its competing phases of other formulas, which is within the functional's error, so it is taken as level with them, which narrows the chemical potentials' range or fixes them."], "on_the_method": {"known_error": "This sort of defect wasn't checked systematically, but donors' levels deeper than 0.1 eV were 0.4 eV from measured ones on average, and anion vacancies' 0.6 eV; formation energies were 0.5 eV off for Schottky and Frenkel pairs, nearly all in halides, and a like calculation of neutral oxygen vacancies was 0.8 eV off."}}, "run_times": {"this_property": ["Our DFT code, r²SCAN single point, 2 runs (8 atoms): 12 s (48 k-points) and 20 s (200 k-points) on 4 vCPUs (AMD EPYC).", "Our DFT code, r²SCAN single point with band energies (8 atoms, 135 k-points, bands at 179 k-points): 12 s on 16 vCPUs (Intel Xeon).", "Our DFT code, r²SCAN single point with band energies (8 atoms, 135 k-points, bands at 5 k-points): 14 s on 4 vCPUs (AMD EPYC).", "Our DFT code, HSE06 single point with band energies, 2 runs (8 atoms, 75 k-points): 2.1 min (bands at 1 k-point) and 2.5 min (bands at 5 k-points) on 16 vCPUs (AMD EPYC).", "Our DFT code, HSE06 single point (8 atoms, 75 k-points): 99 s on 16 vCPUs (AMD EPYC).", "Our DFT code, r²SCAN single point with band energies (8 atoms, 5×5×5 k-mesh, bands at 4 k-points): 20 s on 4 vCPUs (AMD EPYC).", "Our DFT code, r²SCAN DFPT permittivity and Born charges with their ground state (8 atoms, 42 k-points): 3.2 min on 16 vCPUs (AMD EPYC).", "Our DFT code, r²SCAN DFPT Γ-point phonons with their ground state (8 atoms, 42 k-points): 15 min on 16 vCPUs (AMD EPYC).", "pydefect, finite-size charge corrections, 6 runs: 2 to 3 s each on 4 vCPUs, summing to 14 s.", "Its runs, timed or not, include those on the perfect crystal, and any on an element, but not those behind its hull of competing phases."]}}